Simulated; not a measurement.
{"formula": "Cs2Rb3ReO6", "space_group": "C2/m", "property": "band gap", "method": {"name": "HSE06, without phonons or spin–orbit coupling, but for the values that name the coupling", "program": "dft", "known_error": "In our tests on 25 oxides of early transition metals to which it gave 2 to 4 eV, HSE06 missed the measured gap, mostly an edge of absorption, by 0.4 eV on average, and was usually too wide."}, "notes": ["HSE06's band edges were sought on its k-mesh, at points where the ground state's bands lie at or near their edges, and where its own levels pointed to a narrower gap. So a place that symmetry doesn't fix is usually taken from those bands, and is only rough.", "The change that spin–orbit coupling makes to the gap is from HSE06 made self-consistent with it.", "Coordinates of k are in the reciprocal axes of the conventional cell."], "values": {"band_gap_eV": 3.55, "gap_type": "indirect", "valence_top_at": "near k = (0.16, 0, 0.29)", "conduction_bottom_at": "zone-boundary point k = (0, 1, 0)", "least_direct_gap_eV": 3.6, "least_direct_gap_at": "zone-boundary point k = (0, 1, 0)", "band_gap_with_spin_orbit_eV": 3.51, "least_direct_gap_with_spin_orbit_eV": 3.55}, "structure": {"cell": {"a": 6.651, "b": 11.599, "c": 6.648, "beta": 111.13}, "sites": [["Cs", "4g", 0, 0.3297, 0], ["Rb", "2a", 0, 0, 0], ["Rb", "4h", 0, 0.1666, 0.5], ["Re", "2d", 0, 0.5, 0.5], ["O", "4i", 0.3296, 0, 0.6767], ["O", "8j", 0.1802, 0.3846, 0.6776]], "relaxed_in": "r²SCAN", "starting_structure": "a calculated one from the Open Quantum Materials Database"}, "ground_state": {"method": "r²SCAN", "program": "dft", "energy_above_hull_meV_per_atom": 0, "band_gap_eV": 2.61, "band_gap_with_spin_orbit_eV": 2.57, "magnetic_order": "none"}, "run_times": {"this_property": ["HSE06 single point with band energies, 2 runs (12 atoms): 19 s (3×3×3 k-mesh, bands at 2 k-points) and 22 s (36 k-points, bands at 5 k-points) on 16 vCPUs (Intel Xeon).", "HSE06+SOC single point with band energies (12 atoms, 3×3×3 k-mesh, bands at 2 k-points): 2.4 min on 16 vCPUs (Intel Xeon).", "Together these used 49 vCPU-minutes."]}}